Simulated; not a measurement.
{"formula": "NiIr2F9", "space_group": "P321", "property": "orbital make-up of the electronic states", "method": {"name": "r²SCAN+U (U = 2.4 eV on Ni), with Löwdin's projections of the states", "program": "our DFT code", "known_error": "In our tests on eleven compounds of Cr to Ni, VASP's U, which acts on other orbitals than our DFT code's, gave the d states 1 to 9 points more of the valence edge, in one made the lowest empty state another band's, and moved the d states' centre up by up to 0.4 eV and the anion's p down by up to 0.6 in the five where those were compared, while another choice of orbitals often changes a share by 10 to 60% of itself."}, "notes": ["Our DFT code projects the states on free atoms' orbitals, made orthogonal by Löwdin's method, and our own script averages over energy, so counts and shares are approximate.", "A shell's centre is the mean energy of the middle 80% of its filled states, over all its element's atoms, and its marks are the means around their 10% and 90% points. Its count includes its share of the bonds, so a formally empty shell has one too.", "What a shell has below the lowest energy that is counted, as in the 2s bands of N, O and F, is left out, so its count can be short.", "Energies are from the Fermi level, and states are counted down to −12 eV. A shell may have gaps between its marks, so its centre is a mean and needn't be a level. Weight in a distant band can pull a mark far out, and the centre too.", "The U lowers the filled states of the shell that it acts on and raises the empty ones, so these figures depend on its size.", "Densities of states are of both spins, and are converged to about 5%, except beside narrow peaks and in dips. Those at the Fermi level are averaged over about 0.1 eV, so beside a steep edge they take in its tail.", "The rest of the states lies in shells that aren't named, such as most elements' outer s, or in no orbital, as between the atoms. Most metals' empty p shells aren't projected on, so their neighbours' counts and shares take in part of that weight.", "These states are calculated without spin–orbit coupling, which would split Ir 5d.", "The remaining notes are on the crystal's structure and ground state.", "r²SCAN+U can choose the wrong magnetic order, or give one to a crystal that really has none."], "caution": "The crystal's structure or ground state is in some doubt; see the notes after the results.", "structure": {"cell": {"a": 4.969, "c": 7.185}, "sites": [["Ni", "1a", 0, 0, 0], ["Ir", "2d", "1/3", "2/3", 0.3376], ["F", "3f", 0.6522, 0, 0.5], ["F", "6g", 0.0382, 0.3358, 0.1769]], "relaxed_in": "r²SCAN+U (U = 2.4 eV on Ni)", "starting_structure": "a calculated one, made by putting other elements into a structure from the Materials Project or the Crystallography Open Database and relaxing it with the learned potential PET-OMat"}, "values": {"filled_shells": {"Ni 3d": {"electrons_per_atom": 8.1, "centre_eV": -3.81, "lower_mark_eV": -6.8, "upper_mark_eV": -2.5}, "Ir 5d": {"electrons_per_atom": 6.7, "centre_eV": -2.73, "lower_mark_eV": -7.8, "upper_mark_eV": -0.4}, "F 2p": {"electrons_per_atom": 5.6, "centre_eV": -5.32, "lower_mark_eV": -7.7, "upper_mark_eV": -2.9}}, "states_at_the_fermi_level_per_eV_per_atom": 0.28, "mean_states_per_eV_per_atom_in_ranges_from_the_fermi_level": {"−1.5 to 0 eV": 0.61, "−0.3 to 0 eV": 0.35, "0 to 0.3 eV": 0.28, "0 to 1.5 eV": 0.056}, "shares_at_the_fermi_level_percent": {"Ir 5d": 71, "F 2p": 28, "the rest": 1}, "states_at_the_fermi_level_per_eV_per_atom_of_its_element": {"Ni 3d": 0.011, "Ir 5d": 1.21, "F 2p": 0.1}}, "ground_state": {"method": "r²SCAN+U", "program": "our DFT code", "energy_above_hull_meV_per_atom": 56, "magnetic_order": "ferrimagnetic"}, "notes_on_the_results": {"notes": ["Within 1.5 eV of the Fermi level the density of states, per eV and atom and averaged over about 0.1 eV, is highest (1.51) at −0.55 eV. It stays above half of that from −0.83 to −0.38 eV. Within 1.5 eV of the Fermi level it is lowest (0.000) at +1.20 eV.", "The remaining notes are on the crystal's structure and ground state.", "The electrons with a U may settle in several states, and this is the lowest that a search found in this cell.", "The ground state's Fermi level lies about 0.2 eV below a gap of about 1.9 eV, with 1 hole between them for every 12 atoms.", "The crystal comes out as a metal with its U, which suits insulators: a U favours moments, and an order of charges or orbitals that would open a gap can be missed.", "Spin–orbit coupling takes the ground state's density of states at the Fermi level from 0.28 to 0.44 per eV per atom."]}, "run_times": {"this_property": ["Our DFT code, r²SCAN+U single point with density of states (12 atoms, 320 k-points, 2,025-point k-mesh for the density of states, spin-polarised): 48 s on 16 vCPUs (AMD EPYC)."]}}